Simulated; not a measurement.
{"formula": "Cu3AsSe4", "space_group": "I-42m", "property": "band gap", "method": {"name": "HSE06, without phonons or spin–orbit coupling", "program": "dft", "known_error": "In our tests HSE06 closed several narrow gaps, of up to 0.3 eV, and an optical one of 0.75 eV. A zero can also be false where the real crystal has a lower symmetry."}, "notes": ["The calculation keeps the crystal's symmetry, so it could miss a gap that needs orbitals or charges to order, or atoms to pair.", "The remaining notes are on the crystal's structure and ground state.", "r²SCAN puts Cu's and Ag's filled d levels too high, so such a compound's gap is typically 0.6 to 1.1 eV too narrow, and can close."], "caution": "The crystal's structure or ground state is in some doubt; see the notes after the results.", "structure": {"cell": {"a": 5.567, "c": 11.045}, "sites": [["Cu", "2a", 0, 0, 0], ["Cu", "4d", 0, 0.5, 0.25], ["As", "2b", 0, 0, 0.5], ["Se", "8i", 0.2463, 0.2463, 0.1289]], "relaxed_in": "r²SCAN", "starting_structure": "a calculated one from the Materials Project"}, "values": {"band_gap_eV": 0.0}, "measured": ["Measured: band gap 0.88 eV (298 K)."], "ground_state": {"method": "r²SCAN", "program": "dft", "energy_above_hull_meV_per_atom": 0, "band_gap_eV": 0.0, "magnetic_order": "none"}, "notes_on_the_results": {"notes": ["The valence and conduction bands overlap, by at least 0.07 eV.", "The remaining notes are on the crystal's structure and ground state.", "Learned potentials relaxed some other structures of this formula and put them higher, and DFT didn't calculate them, so one may still be lower."]}, "run_times": {"this_property": ["HSE06 single point with band energies (8 atoms, 5×5×5 k-mesh, bands at 3 k-points): 92 s on 16 vCPUs (AMD EPYC).", "HSE06 single point (8 atoms, 5×5×5 k-mesh): 47 s on 16 vCPUs (AMD EPYC).", "Together these used 37 vCPU-minutes."]}}